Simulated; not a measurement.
{"material": "Au₂Ga with Fe on 8 of 16 Au sites and In on 4 of 8 Ga sites", "family": "alloyed compounds of solder joints and wire bonds", "design": {"compound": "Au2Ga", "pad_additive": "Fe", "pad_percent": 50, "solder_additive": "In", "solder_percent": 50}, "method": "r²SCAN with PAW at 550 eV and 0.25 eV of Methfessel–Paxton smearing, on a k-mesh that stands for a block about 54 Å wide (80 Å for cells of up to eight atoms). The cell and atoms are relaxed within their starting symmetry, from a measured structure or a listed one that a learned potential may have relaxed. Additives sit where the learned potential PET-MAD, by relaxing candidates, finds them lowest. The elements and rivals were relaxed beforehand in the same way. Where a crystal has no moments and its bands overlap by under 0.4 eV, its gap is given too, in r²SCAN and HSE06, without spin–orbit coupling.", "check_against_measurements": {"summary": "For plain compounds the change of volume passed its check against diffraction, where differences between two missed by 1.6 percentage points (root mean square, 106 crystals), or 2.1 for those of Fe and Co (19). So did an additive's effect on it in alloys without Fe or Co, missing by 0.8 in 10 series. The heat was compared with calorimetry on 52 crystals, and on 11 additions, whose effects it missed by 3.7 kJ for each mole of atoms, against a bar of 2.5, and the energy above rivals is unchecked.", "properties": {"change of volume": {"bar": "missed, with an error in an additive's effect of 1.01 percentage points in alloys with Fe or Co, the only ones that missed, against a bar of 1 and 1.7 for predicting no change", "least_change_taken_as_resolved": "2.2 percentage points"}, "heat of reaction": {"bar": "missed, with an error in a change of 11 kJ for each mole of atoms, against a bar of 8 and 27 for predicting no change", "least_change_taken_as_resolved": "11.1 kJ/mol of atoms"}}}, "no_result": "The electrons did not reach self-consistency.", "run_times": ["search of arrangements with the learned potential PET-MAD (24 atoms): 389 s on 16 vCPUs (AMD EPYC).", "a step, with no result: 872 s on 16 vCPUs (AMD EPYC)."]}